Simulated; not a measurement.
{"material": "CoSi₂ on 3C-SiC(110)", "family": "contacts to silicon carbide", "design": {"semiconductor": "3C-SiC", "face": "(110)", "contact": "CoSi2"}, "name": "CoSi₂ on 3C-SiC(110)", "semiconductor": "3C-SiC", "semiconductor_face": "(110)", "contact": "CoSi2", "contact_structure": "fluorite type", "contact_space_group": "Fm-3m", "spin": "none, so any magnetic order is left out", "terminating_element": null, "segregated_element": null, "method": "Periodic cells of alternating semiconductor and contact, each with two interfaces and its own orientation of the contact, which takes the strain. The learned potential PET-MAD chose each cell's endings and arrangement. Our DFT code then relaxed all but the semiconductor's middle in r²SCAN (PAW, 480 eV). A barrier joins r²SCAN's Fermi level to the bulk's HSE06 band edges through the electrostatic potential in that middle, with spin–orbit coupling in the valence edge. It and the interface energy are means of the cell's two interfaces. The interface energy is against the bulk semiconductor and the strained contact, whose strain energy is the learned potential's, at the chemical potentials given, which are in the middle of any range that is left free, and against the pure element for any added atoms. That with no reservoir has each cell at the potentials that favour it least, of those that the two crystals allow. A relaxation has settled once its forces are under 0.12 eV/Å and the next step promises under 0.03 eV, or once they are under 0.35 eV/Å and two steps have gained under 0.03 eV.", "check_against_measurements": {"summary": "This method failed its comparison with measurements on such contacts. Against 8 published barriers of cleanly laid or reacted contacts on bare 6H-SiC, it was 0.39 eV off (root mean square), and 0.18 eV too high on average. Seven more, on oxygen-covered 3C-SiC, were 0.71 eV too low. Over all 15, the difference between two contacts was 0.51 eV off, which is worse than the 0.41 eV of predicting none, and had the right sign in only 12 of 23 pairs that differ by 0.2 eV or more. Most compounds, and interface energies, are unchecked. The calculated gaps are 0.11 to 0.14 eV under the measured ones in Hara's thesis (Kyoto University). So these values are this method's, and aren't known to be a real contact's.", "properties": {}}, "notes": ["with one cell, the barrier is that of the arrangement found, and another search could give a different one", "every interface is clean and at 0 K; the search lets the outer 3 to 4 Å of each crystal mix, which for a reactive metal can take up most or all of the contact, as that may be only 11 Å thick", "the search is short and can miss the lowest arrangement, and the barriers have no image lowering or band bending", "the k-mesh is shifted to leave out the zone's centre, so states at a band's very edge aren't sampled; a negative barrier means that the Fermi level lies in the band, and its size is rough", "VASP supplied the band edges' small steps from the k-mesh to the true extrema, and the spin–orbit shift"], "electron_barrier_eV": 0.53, "hole_barrier_eV": 1.69, "hse06_band_gap_eV": 2.22, "interface_energy_J_per_m2": 2.25, "interface_energy_with_no_reservoir_J_per_m2": 2.49, "values_are": "means over the cells", "cells_without_a_result": 0, "barrier_standard_error_eV": 0.27, "barrier_standard_error_is": "from the 0.27 eV by which such a contact's cells usually scatter", "chemical_potentials_against_the_elements_eV": {"Si": -0.31, "C": -0.4, "Co": -0.62}, "cells": [{"contact_face": "(110)", "contact_strains_percent": [0.3, 0.3], "area_angstrom2": 40.2, "formula": "C42Co16Si70", "electron_barrier_eV": 0.53, "hole_barrier_eV": 1.69, "interface_energy_J_per_m2": 2.25, "k_mesh": [6, 4, 1], "largest_force_eV_per_angstrom": 0.108, "relaxation_settled": true, "thickest_mixed_layer_angstrom": 0.0, "contact_atoms": 44, "contact_atoms_over_3.6_angstrom_from_the_semiconductors": 30, "structure_from_the_learned_potential": {"lattice_angstrom": [[3.079, 4.354, 0.0], [-6.157, 4.354, 0.0], [1.537, -2.19, 35.2]], "species": ["Si", "Si", "Co", "Si", "Si", "Co", "Si", "Si", "Co", "Co", "Co", "Si", "Si", "C", "Si", "C", "Si", "C", "Si", "C", "Si", "Si", "Si", "C", "C", "Si", "C", "Si", "C", "Si", "C", "Si", "C", "Si", "C", "Si", "C", "Si", "C", "Si", "C", "Si", "C", "Si", "C", "Si", "C", "Si", "C", "Si", "C", "Si", "C", "Si", "C", "Si", "C", "Si", "C", "Si", "C", "Si", "C", "Si", "C", "Si", "C", "Si", "C", "Si", "C", "Si", "C", "Si", "Si", "C", "Si", "C", "C", "Si", "C", "Si", "C", "Si", "C", "C", "C", "Si", "Si", "Si", "C", "Si", "C", "Si", "Si", "C", "C", "Si", "Co", "Si", "Co", "Co", "Si", "Si", "Co", "Si", "Si", "Co", "Si", "Si", "Co", "Co", "Si", "Si", "Si", "Si", "Co", "Co", "Si", "Si", "Si", "Si", "Co", "Co", "Si", "Si", "Si", "Si"], "cartesian_positions_angstrom": [[-2.342, 4.812, -12.414], [-3.818, 2.78, -12.405], [0.017, 4.869, -12.277], [0.751, 2.72, -12.261], [-0.734, 0.54, -12.251], [-3.094, 7.083, -12.217], [-2.216, 1.71, -10.636], [-3.95, 5.776, -10.623], [-1.535, 5.964, -10.596], [-3.109, 3.762, -10.386], [0.014, 1.738, -10.223], [-0.725, 3.945, -10.249], [-2.474, 8.176, -10.233], [-0.059, 3.252, -8.56], [1.559, 2.269, -8.438], [-3.046, 7.656, -8.445], [-1.514, 6.545, -8.423], [-3.079, 3.253, -8.392], [-1.592, 2.17, -8.339], [-4.616, 5.476, -6.949], [-0.018, 4.34, -6.952], [-3.078, 4.37, -6.942], [0.018, 0.021, -6.934], [-1.536, 5.421, -6.923], [1.532, 5.394, -6.892], [-1.532, 6.529, -5.385], [-3.083, 3.274, -5.388], [-4.611, 6.541, -5.385], [-3.067, 7.624, -5.398], [-1.552, 2.175, -5.372], [-0.006, 3.255, -5.408], [-3.079, 4.354, -3.848], [-1.539, 5.442, -3.848], [-6.157, 4.354, -3.848], [-4.618, 5.442, -3.848], [0.0, 4.354, -3.848], [-1.539, 1.088, -3.848], [-1.539, 6.531, -2.309], [-3.079, 3.265, -2.309], [-4.618, 6.531, -2.309], [-3.079, 7.619, -2.309], [-1.539, 2.177, -2.309], [0.0, 3.265, -2.309], [-3.079, 4.354, -0.77], [-1.539, 5.442, -0.77], [-6.157, 4.354, -0.77], [-4.618, 5.442, -0.77], [0.0, 4.354, -0.77], [-1.539, 1.088, -0.77], [-1.539, 6.531, 0.77], [-3.079, 3.265, 0.77], [-4.618, 6.531, 0.77], [-3.079, 7.619, 0.77], [-1.539, 2.177, 0.77], [0.0, 3.265, 0.77], [-3.079, 4.354, 2.309], [-1.539, 5.442, 2.309], [-6.157, 4.354, 2.309], [-4.618, 5.442, 2.309], [0.0, 4.354, 2.309], [-1.539, 1.088, 2.309], [-1.539, 6.531, 3.848], [-3.079, 3.265, 3.848], [-4.618, 6.531, 3.848], [-3.079, 7.619, 3.848], [-1.539, 2.177, 3.848], [0.0, 3.265, 3.848], [-3.078, 4.355, 5.389], [-1.538, 5.443, 5.392], [-6.159, 4.352, 5.385], [-4.619, 5.44, 5.394], [0.001, 4.353, 5.388], [-1.539, 1.088, 5.388], [-1.54, 2.177, 6.927], [-1.534, 6.531, 6.932], [-3.082, 7.61, 6.923], [1.534, 2.172, 6.936], [0.0, 3.263, 6.93], [-3.076, 3.27, 6.935], [3.064, 4.345, 8.45], [-1.542, 1.093, 8.466], [0.008, 4.352, 8.467], [-1.527, 5.446, 8.48], [-3.072, 4.364, 8.471], [-4.627, 5.427, 8.492], [-3.087, 7.566, 9.972], [0.002, 3.242, 10.003], [-1.52, 6.548, 10.018], [-1.539, 2.189, 10.022], [1.519, 2.158, 10.036], [-3.076, 3.297, 10.032], [3.025, 4.341, 11.419], [1.539, 5.423, 11.47], [0.025, 4.362, 11.506], [-3.057, 4.439, 11.523], [-1.506, 5.474, 11.527], [-4.678, 5.42, 11.643], [-0.934, 5.991, 13.316], [-4.609, 3.904, 13.303], [0.813, 1.756, 13.335], [-1.573, 1.576, 13.471], [0.004, 3.775, 13.677], [-2.412, 3.592, 13.702], [2.399, 3.876, 13.72], [-1.557, 4.897, 15.299], [-2.274, 7.064, 15.332], [-3.87, 4.888, 15.341], [1.552, 2.683, 15.362], [0.796, 4.945, 15.49], [-0.807, 2.624, 15.496], [-1.544, 1.606, 17.317], [-4.614, 3.779, 17.204], [-2.312, 3.811, 17.258], [0.783, 1.592, 17.277], [2.314, 3.767, 17.281], [-0.788, 5.962, 17.266], [-1.554, 4.879, 19.142], [1.547, 2.679, 19.143], [-2.297, 7.064, 19.141], [0.749, 4.839, 19.142], [-0.754, 2.723, 19.142], [-3.858, 4.851, 19.141], [-4.615, 3.776, 21.077], [-1.544, 1.604, 20.967], [0.783, 1.589, 21.009], [-2.313, 3.808, 21.025], [-0.788, 5.96, 21.018], [2.315, 3.766, 21.006]]}, "structure_relaxed_in_r2scan": {"lattice_angstrom": [[3.079, 4.354, 0.0], [-6.157, 4.354, 0.0], [1.532, -2.179, 35.196]], "species": ["Si", "Si", "Co", "Si", "Si", "Co", "Si", "Si", "Co", "Co", "Co", "Si", "Si", "C", "Si", "C", "Si", "C", "Si", "C", "Si", "Si", "Si", "C", "C", "Si", "C", "Si", "C", "Si", "C", "Si", "C", "Si", "C", "Si", "C", "Si", "C", "Si", "C", "Si", "C", "Si", "C", "Si", "C", "Si", "C", "Si", "C", "Si", "C", "Si", "C", "Si", "C", "Si", "C", "Si", "C", "Si", "C", "Si", "C", "Si", "C", "Si", "C", "Si", "C", "Si", "C", "Si", "Si", "C", "Si", "C", "C", "Si", "C", "Si", "C", "Si", "C", "C", "C", "Si", "Si", "Si", "C", "Si", "C", "Si", "Si", "C", "C", "Si", "Co", "Si", "Co", "Co", "Si", "Si", "Co", "Si", "Si", "Co", "Si", "Si", "Co", "Co", "Si", "Si", "Si", "Si", "Co", "Co", "Si", "Si", "Si", "Si", "Co", "Co", "Si", "Si", "Si", "Si"], "cartesian_positions_angstrom": [[-2.32, 4.8, -12.395], [-3.814, 2.762, -12.39], [0.032, 4.856, -12.263], [0.764, 2.701, -12.29], [-0.72, 0.534, -12.266], [-3.08, 7.064, -12.23], [-2.194, 1.677, -10.61], [-3.928, 5.768, -10.637], [-1.529, 5.97, -10.583], [-3.1, 3.75, -10.37], [0.052, 1.709, -10.262], [-0.732, 3.952, -10.244], [-2.467, 8.163, -10.249], [-0.067, 3.264, -8.538], [1.546, 2.273, -8.447], [-3.051, 7.653, -8.451], [-1.515, 6.541, -8.427], [-3.084, 3.233, -8.366], [-1.6, 2.157, -8.347], [-4.62, 5.481, -6.946], [-0.026, 4.349, -6.948], [-3.086, 4.371, -6.94], [0.014, 0.023, -6.934], [-1.548, 5.424, -6.913], [1.532, 5.396, -6.882], [-1.536, 6.534, -5.389], [-3.086, 3.274, -5.382], [-4.614, 6.544, -5.39], [-3.069, 7.626, -5.393], [-1.553, 2.178, -5.377], [-0.008, 3.258, -5.402], [-3.079, 4.354, -3.848], [-1.539, 5.442, -3.848], [-6.157, 4.354, -3.848], [-4.618, 5.442, -3.848], [0.0, 4.354, -3.848], [-1.539, 1.088, -3.848], [-1.539, 6.531, -2.309], [-3.079, 3.265, -2.309], [-4.618, 6.531, -2.309], [-3.079, 7.619, -2.309], [-1.539, 2.177, -2.309], [0.0, 3.265, -2.309], [-3.079, 4.354, -0.77], [-1.539, 5.442, -0.77], [-6.157, 4.354, -0.77], [-4.618, 5.442, -0.77], [0.0, 4.354, -0.77], [-1.539, 1.088, -0.77], [-1.539, 6.531, 0.77], [-3.079, 3.265, 0.77], [-4.618, 6.531, 0.77], [-3.079, 7.619, 0.77], [-1.539, 2.177, 0.77], [0.0, 3.265, 0.77], [-3.079, 4.354, 2.309], [-1.539, 5.442, 2.309], [-6.157, 4.354, 2.309], [-4.618, 5.442, 2.309], [0.0, 4.354, 2.309], [-1.539, 1.088, 2.309], [-1.539, 6.531, 3.848], [-3.079, 3.265, 3.848], [-4.618, 6.531, 3.848], [-3.079, 7.619, 3.848], [-1.539, 2.177, 3.848], [0.0, 3.265, 3.848], [-3.078, 4.355, 5.392], [-1.539, 5.445, 5.39], [-6.16, 4.353, 5.387], [-4.62, 5.441, 5.392], [-0.001, 4.354, 5.39], [-1.541, 1.09, 5.385], [-1.542, 2.178, 6.928], [-1.537, 6.534, 6.934], [-3.084, 7.615, 6.921], [1.532, 2.175, 6.936], [-0.002, 3.266, 6.927], [-3.078, 3.273, 6.935], [3.061, 4.351, 8.454], [-1.549, 1.096, 8.462], [0.002, 4.356, 8.47], [-1.53, 5.451, 8.477], [-3.075, 4.37, 8.476], [-4.63, 5.432, 8.486], [-3.088, 7.571, 9.962], [-0.01, 3.247, 9.996], [-1.526, 6.554, 10.017], [-1.547, 2.194, 10.021], [1.51, 2.17, 10.031], [-3.081, 3.304, 10.03], [3.015, 4.332, 11.428], [1.532, 5.408, 11.446], [0.022, 4.364, 11.51], [-3.073, 4.449, 11.531], [-1.514, 5.476, 11.534], [-4.688, 5.44, 11.619], [-0.93, 5.981, 13.334], [-4.57, 3.879, 13.347], [0.805, 1.77, 13.328], [-1.562, 1.568, 13.453], [0.007, 3.789, 13.666], [-2.392, 3.587, 13.718], [2.42, 3.848, 13.69], [-1.544, 4.883, 15.314], [-2.264, 7.06, 15.349], [-3.858, 4.873, 15.373], [1.568, 2.675, 15.346], [0.8, 4.935, 15.473], [-0.785, 2.619, 15.478], [-1.541, 1.605, 17.302], [-4.613, 3.776, 17.236], [-2.312, 3.798, 17.256], [0.785, 1.594, 17.273], [2.32, 3.768, 17.277], [-0.781, 5.957, 17.265], [-1.547, 4.868, 19.14], [1.548, 2.681, 19.14], [-2.311, 7.045, 19.14], [0.755, 4.841, 19.14], [-0.745, 2.711, 19.14], [-3.845, 4.863, 19.14], [-4.614, 3.776, 21.044], [-1.543, 1.606, 20.977], [0.783, 1.595, 21.006], [-2.314, 3.799, 21.024], [-0.782, 5.958, 21.014], [2.319, 3.769, 21.002]]}}], "notes_on_the_results": {"notes": ["the search could add or remove atoms at the chemical potentials given, as if from a reservoir, and the interface energy includes what that gained; had the two crystals been their only source, with pure elements left over, the same cells would give 2.49 J/m², or less if those elements reacted in turn"]}, "run_times": ["structure search with the learned potential PET-MAD (128 atoms): 1,138 s on 16 vCPUs (AMD EPYC).", "r²SCAN relaxation in our DFT code (128 atoms): 65 s on 16 vCPUs (AMD EPYC).", "r²SCAN single point in our DFT code (128 atoms): 728 s on 16 vCPUs (Intel Xeon)."]}